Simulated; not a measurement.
{"formula": "La2NiGa7", "space_group": "P-4m2", "property": "optical response and colour of a metal", "method": {"name": "r²SCAN", "program": "dft", "known_error": "In our tests on 21 metals, its reflectance near 633 nm missed the measured one by 4 percentage points in the median, but by 19 to 28 in copper, TiN and AuAl₂, and in an earlier test by 38 in VN."}, "notes": ["The spectrum is that of independent particles, without local fields or spin–orbit coupling. The free electrons' damping isn't calculated, but taken as 0.1 eV. The transitions between bands are smeared by 0.1 eV, and their lifetimes, which would smooth peaks and dips, are left out.", "A reflectance is a flat surface's at normal incidence, and the colour is that of its mirror reflection in daylight. They and ε are means over polarisations. The film is free-standing and has that mean ε, and the sunlight is AM1.5G. The sphere is far smaller than the wavelength, and a value for a range is a mean over photon energy. The dip is the lowest clear local minimum from 390 to 750 nm, and its place is only rough.", "r²SCAN misplaces the f levels of La, so the transitions from or to them are unreliable.", "The lowest plasmon is taken as the first energy at which ε₁ rises through zero with an ε₂ under 2, or under 5 if that zero is sharp. The strongest peak of energy loss can lie far higher. Over 8 eV ε₁ often grazes zero, so the plasmon can be many eV wide, and another zero could have counted. Its energy hasn't been tested against measurement."], "values": {"unscreened_plasma_energy_of_free_electrons_eV": 3.35, "least_unscreened_plasma_energy_over_polarisations_eV": 2.35, "polarisation_of_plasmon_and_onset": "across c", "lowest_plasmon_eV": 13.75, "interband_onset_eV": null, "reflectance_percent": {"450 nm": 55, "550 nm": 59, "633 nm": 63, "650 nm": 63}, "permittivity_at_633_nm": {"ε1": -6.2, "ε2": 27}, "dip_in_reflectance": {"wavelength_nm": 410, "reflectance_percent": 54}, "interband_ε2": {"0.5 eV": 69, "0.75 eV": 59, "1 eV": 42, "1.25 eV": 36, "1.5 eV": 39, "2 eV": 26, "3 eV": 17, "5 eV": 8.4}, "plasmonic_quality_−ε1/ε2_at_633_nm": 0.23, "colour_CIELAB": {"L*": 82, "a*": 1, "b*": 4, "C*": 4}, "sunlight_absorbed_by_an_opaque_piece_percent": 38, "daylight_through_a_10_nm_film_percent": 19, "width_of_hyperbolic_range_eV": 0.0, "absorption_of_a_small_sphere_in_water_um2_per_um3": {"400 to 700 nm": 13, "700 to 1350 nm": 3.8}, "mean_interband_ε2_from_800_to_2500_nm": 47}, "structure": {"cell": {"a": 4.308, "c": 10.43}, "sites": [["La", "2g", 0, 0.5, 0.2422], ["Ni", "1a", 0, 0, 0], ["Ga", "1b", 0.5, 0.5, 0], ["Ga", "1c", 0.5, 0.5, 0.5], ["Ga", "1d", 0, 0, 0.5], ["Ga", "2g", 0, 0.5, 0.6388], ["Ga", "2g", 0, 0.5, 0.8803]], "relaxed_in": "r²SCAN", "starting_structure": "a calculated one from the Alexandria database"}, "ground_state": {"method": "r²SCAN", "program": "dft", "energy_above_hull_meV_per_atom": 63, "magnetic_order": "none"}, "notes_on_the_results": {"notes": ["The free electrons' plasma energy is 3.35 eV (3.8 across c and 2.3 along c). The plasmon is given for light polarised across c, where the crystal conducts best. That polarisation's ε₁ first rises through zero at 1.04 eV, but with an ε₂ of 38 that is too damped to count as a plasmon. The lowest zero that is sharp, or has little loss, is the plasmon at 13.75 eV.", "For light polarised across c, the ε₂ of the transitions between bands is already over 1 at 0.3 eV, the lowest energy that is looked at, so no onset is given. A clear window, in which it stays under 1 just above the plasmon, is looked for only where the plasmon lies under 5 eV.", "At 633 nm, depending on the polarisation, it reflects 64% across c and 60% along c, a contrast of 5 points by the unrounded values.", "The absorption of a small sphere of it in water has no strong, clear peak between 0.5 and 5 eV, but rises to 62 μm² per μm³ by 5 eV. The sphere's plasmon needs ε₁ near −3.5 and a small ε₂.", "From 2.46 eV to 3.19 eV, ε₁ is negative for one polarisation and positive for another, and that is the widest of several such stretches. But to count as hyperbolic it has to be larger in size than ε₂ in both, and no such range is 0.05 eV wide. Within that stretch it comes nearest at 3.00 eV, where ε is −4.4 + 17i across c and 1.0 + 17i along c.", "The remaining notes are on the crystal's structure and ground state.", "The crystal lies 63 meV per atom above another structure of this formula, one built by analogy with a form of La₂NiAl₇, in space group I4_1md."]}, "run_times": {"this_property": ["r²SCAN single point with independent-particle optics (10 atoms, 294 k-points, 147-point k-mesh for the optics, 152 bands, k·p interpolation between the k-points): 2.4 min on 4 vCPUs (Intel Xeon)."]}}